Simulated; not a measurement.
{"formula": "ZnGa2SeS3", "space_group": "P1", "property": "surface energy and band edges", "of": {"face": "(1 0 0)", "terminations": ["Se, with Ga at 0.62 Å beneath it as cut", "S, with Zn at 0.65 Å beneath it as cut"]}, "method": {"name": "r²SCAN on a slab", "program": "dft"}, "notes": ["The cut breaks 3.1 Ga–S (2.30 Å) and 3.1 Zn–Se (2.45 Å) bonds per nm², for the two new faces together.", "The slab's two sides differ, so its energy and stress are their means, and any pair of numbers is in the order of the terminations.", "The slab is bare and stoichiometric. A learned potential (PET-OMat) chose its cut.", "The remaining notes are on the crystal's structure and ground state.", "The gap in r²SCAN is typically 20 to 30% too narrow, by our tests."], "caution": "Some of these results are doubtful; see the notes after them.", "structure": {"cell": {"a": 5.367, "b": 5.395, "c": 6.439, "alpha": 113.85, "beta": 113.92, "gamma": 90.7}, "sites": [["Zn", "1a", 0, 0, 0], ["Ga", "1a", 0.5099, 0.4934, 0.0032], ["Ga", "1a", 0.7643, 0.2554, 0.5097], ["Se", "1a", 0.3805, 0.8648, 0.2775], ["S", "1a", 0.1361, 0.1239, 0.7465], ["S", "1a", 0.6237, 0.6164, 0.7463], ["S", "1a", 0.8846, 0.3821, 0.2589]], "relaxed_in": "r²SCAN", "starting_structure": "a calculated one from the Open Quantum Materials Database", "slab": {"atoms": 35, "thickness_A": 24.0, "surface_cell": {"a": 5.4, "b": 6.44, "gamma": 113.8}}}, "values": {"mean_surface_energy_J_per_m2": null, "ionisation_energy_eV": null, "electron_affinity_eV": null}, "ground_state": {"method": "r²SCAN", "program": "dft", "energy_above_hull_meV_per_atom": 4, "magnetic_order": "none"}, "notes_on_the_results": {"notes": ["As cut, the slab has an electric field inside, from a polar cut or from charge that passes between its sides, and it wasn't relaxed. Another termination of this face needn't have one. Such a field tilts a slab's levels, and makes its energy depend on its thickness. So its figures are unreliable, and none is given as a value."], "on_the_method": {"known_error": "None applies, since it gives no value."}}, "run_times": {"this_property": ["The learned potential PET-OMat, first guess at the structure, which DFT may not use (7 atoms): 8 s on 4 vCPUs (AMD EPYC).", "The learned potential PET-OMat, screening and relaxations of candidate slabs, 6 runs (at most 128 atoms): from 44 s (1 face) to 3.7 min (14 faces) on 16 vCPUs (AMD EPYC), summing to 8.1 min.", "r²SCAN single point, 20 runs: from 19 s (42 atoms, 8 k-points, cell with vacuum) to 2.3 min (42 atoms, 81 k-points, cell with vacuum) on 16 vCPUs (AMD EPYC), summing to 18 min.", "r²SCAN single point, 7 runs: from 10 s (7 atoms, 96 k-points) to 27 s (42 atoms, 3 k-points, cell with vacuum) on 4 vCPUs (AMD EPYC), summing to 96 s.", "r²SCAN relaxation in a fixed cell, 2 runs (6 k-points, cell with vacuum, 7 steps): 35 s (42 atoms) and 58 s (63 atoms) on 16 vCPUs (AMD EPYC).", "r²SCAN single point with band energies (63 atoms, 8 k-points, bands at 22 k-points, cell with vacuum): 2.0 min on 16 vCPUs (AMD EPYC).", "r²SCAN single point with band energies, 2 runs (7 atoms, bands at 1 k-point): 8 s (72 k-points) and 8 s (4×4×4 k-mesh) on 4 vCPUs (AMD EPYC).", "HSE06 single point, 2 runs: 13 s (7 atoms, 72 k-points) and 78 s (42 atoms, 3 k-points, cell with vacuum) on 16 vCPUs (AMD EPYC).", "Together these used 8.6 vCPU-hours.", "These runs were for 7 cuts of its faces together."]}}